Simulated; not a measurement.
{"series": "Loss of Me from TaMeₙ as a radical, in the gas", "what_changes": "the number of ligands, n", "about": "These values are gathered from the members' own records, and the series may have further members that aren't given here. A pair of members is compared in the methods that have both. The methods disagree on it if two put it in opposite orders, each by more than any stated margin, and it's otherwise too close to tell if one is within that margin. Signs are counted likewise. A percentage is null where the mean size is within the margin. Agreement between methods doesn't show that they're right.", "quantities": [{"quantity": "the reaction's enthalpy at 298 K, in kJ/mol", "methods_and_checks": ["Single points, in Gaussian bases, on PBE0-D3(BJ) structures, with shared vibrational and spin–orbit terms. CCSD(T) is in a triple-zeta basis, with MP2's correction to quadruple zeta. A member may never have been made. The check that follows covers only the members that are marked as within it. On 30 measured transition metals' bond enthalpies (nearly all to F, Cl or methyl, and none of them to Zr or Hf), ωB97M-V is off by a mean of 18 kJ/mol (4.8%), and passes the marks that were set beforehand."], "members": [{"member": "TaMe5", "note": "It's within the check.", "ωB97M-V": 233.1, "PBE0-D3(BJ)": 229.8, "r²SCAN-D4": 222.2, "ωB97M(2)": 242.5, "CCSD(T)": 238.0}, {"member": "TaMe4", "note": "It's within the check. In ωB97M-V, TaMe3 is a mixture of spins (⟨S²⟩ is 0.35, against 0.00 for a pure singlet), and its energy isn't corrected for that. The methods disagree on the spin of TaMe3: the triplet is lower in PBE0-D3(BJ). Every value is for the singlet.", "ωB97M-V": 300.7, "PBE0-D3(BJ)": 300.8, "r²SCAN-D4": 284.3, "ωB97M(2)": 303.0, "CCSD(T)": 290.4}, {"member": "TaMe3", "note": "It's within the check. In ωB97M-V, TaMe3 is a mixture of spins (⟨S²⟩ is 0.35, against 0.00 for a pure singlet), and its energy isn't corrected for that. The methods disagree on the spin of TaMe3: the triplet is lower in PBE0-D3(BJ). Every value is for the singlet. The methods disagree on the spin of TaMe2: the quartet is lower in PBE0-D3(BJ). Every value is for the doublet.", "ωB97M-V": 308.8, "PBE0-D3(BJ)": 309.3, "r²SCAN-D4": 298.0, "ωB97M(2)": 313.6, "CCSD(T)": 306.2}, {"member": "TaMe2", "note": "It's within the check. The methods disagree on the spin of TaMe2: the quartet is lower in PBE0-D3(BJ). Every value is for the doublet.", "ωB97M-V": 297.5, "PBE0-D3(BJ)": 306.2, "r²SCAN-D4": 306.0, "ωB97M(2)": 306.6, "CCSD(T)": 293.8}, {"member": "TaMe", "note": "It's within the check. Ta has a degenerate ground state, whose spin–orbit lowering (about 47 kJ/mol to first order) is treated only roughly, and may be missed in part or wholly. Every method shares that error.", "ωB97M-V": 208.4, "PBE0-D3(BJ)": 216.2, "r²SCAN-D4": 220.0, "ωB97M(2)": 216.4, "CCSD(T)": 206.1}], "agreement": {"margin": 4.0, "all methods": {"on_each_member's_sign": {"agree": 5, "disagree": 0}, "on_each_pair's_order": {"agree": 7, "disagree": 1, "too_close_to_tell": 2}}, "PBE0-D3(BJ) against ωB97M-V": {"on_each_member's_sign": {"agree": 5, "disagree": 0}, "on_each_pair's_order": {"agree": 8, "disagree": 0, "too_close_to_tell": 2}, "mean_difference": 2.76, "mean_absolute_difference_as_percent_of_the_mean_size": 1.5, "mean_absolute_difference_in_changes_between_members_as_percent_of_their_mean_size": 11.8}, "r²SCAN-D4 against ωB97M-V": {"on_each_member's_sign": {"agree": 5, "disagree": 0}, "on_each_pair's_order": {"agree": 7, "disagree": 1, "too_close_to_tell": 2}, "mean_difference": -3.6, "mean_absolute_difference_as_percent_of_the_mean_size": 4.3, "mean_absolute_difference_in_changes_between_members_as_percent_of_their_mean_size": 28.1}, "ωB97M(2) against ωB97M-V": {"on_each_member's_sign": {"agree": 5, "disagree": 0}, "on_each_pair's_order": {"agree": 9, "disagree": 0, "too_close_to_tell": 1}, "mean_difference": 6.72, "mean_absolute_difference_as_percent_of_the_mean_size": 2.5, "mean_absolute_difference_in_changes_between_members_as_percent_of_their_mean_size": 6.9}, "CCSD(T) against ωB97M-V": {"on_each_member's_sign": {"agree": 5, "disagree": 0}, "on_each_pair's_order": {"agree": 9, "disagree": 0, "too_close_to_tell": 1}, "mean_difference": -2.8, "mean_absolute_difference_as_percent_of_the_mean_size": 1.8, "mean_absolute_difference_in_changes_between_members_as_percent_of_their_mean_size": 11.8}}}, {"quantity": "the length of the bond that breaks, in Å", "methods_and_checks": ["Relaxed in PBE0-D3(BJ), in the DFT code. On 33 measured gas-phase bond lengths, PBE0-D3(BJ) is off by a mean of 0.009 Å (0.5%), and passes the marks that were set beforehand."], "members": [{"member": "TaMe5", "PBE0-D3(BJ)": 2.164}, {"member": "TaMe4", "PBE0-D3(BJ)": 2.139}, {"member": "TaMe3", "PBE0-D3(BJ)": 2.116}, {"member": "TaMe2", "PBE0-D3(BJ)": 2.078}, {"member": "TaMe", "PBE0-D3(BJ)": 2.063}]}]}